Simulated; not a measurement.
{"fragment": "CHC(CH)O", "formula": "C3H2O", "face": "Ru(10-15)", "about": "Part of a network of reactions for the thermal atomic layer deposition of Ru on itself. The slab was cut from the crystal at rev-vdW-DF2's lattice (a = 2.711, c = 4.276 Å), and is 7.2 Å thick, with its lowest 50% of atoms held. It has narrow (0001) terraces, between steps of both close-packed sorts. In rev-vdW-DF2's tests of this slab with Cl, CO and an adatom, a finer k-mesh than the energies' moved an energy of adsorption by up to 0.01 eV (0.6%), a wider cell (where the site was the same) by 0.01 eV (0.6%), and more held layers by 0.13 eV (7.0%), where the percentages are of those energies' mean size.", "method": "Plane-wave PAW DFT. rev-vdW-DF2 made the structures and vibrations, from starts that learned potentials proposed, and r²SCAN+rVV10, optB88-vdW and RPBE are single points on those structures. optB88-vdW is close kin to rev-vdW-DF2, so their agreement shows little, and RPBE has no dispersion, so it binds large fragments too weakly. A star marks what is adsorbed. Each fragment is alone in its cell on a clean face, where a film that grows is crowded and rough. Energies are electronic, with no zero-point energy unless they say so. The slab is Ru80, with its lowest 40 atoms held, in a cell of 1.35 nm² by 22.5 Å, with a dipole correction. Its k-mesh is 2×2 shifted for structures and 3×3 for energies, which are extrapolated from a Gaussian smearing of 0.2 eV. Each energy had a search for lower electronic states. rev-vdW-DF2's also tested for a magnet, and the other methods have spin only where it found one. Free molecules and solids were relaxed in rev-vdW-DF2 too, in cells and meshes of their own, and each method has one cutoff for them and the slab. Atoms count as bonded within 1.22 times the sum of their covalent radii plus 0.1 Å, and hollows of different stacking aren't told apart. Wavenumbers are with the slab held still, so by the reduced mass the stretch of a bond to one of its atoms is too low, by up to about half where that atom is much the lighter.", "search": "The learned potential PET-MAD relaxed 112 starts, which were made by docking it at random sites. It then tried 64 changes to the lowest. Another learned potential relaxed 144 more starts. DFT relaxed 3 of the proposed structures.", "known_errors": ["Against 9 binding energies of H, O and small molecules on Ru, Rh and Ir, derived from measurements, the mean absolute error was 0.33 eV (29% of the mean size) in rev-vdW-DF2, 0.49 (43%) in r²SCAN+rVV10, 0.33 (29%) in optB88-vdW and 0.29 (25%) in RPBE. In rev-vdW-DF2, all of them were too strong. RPBE's error is mostly that of NH₃ and two alkanes, which it binds too weakly or not at all. In rev-vdW-DF2, 7 differences between them of over 0.2 eV (0.61 on average) were 25% off, and 100% had the right sign. So rev-vdW-DF2 missed our pass mark (0.2 eV and 25%, with differences under 50% off and 85% right in sign). Trends between faces are barely tested. No measured case had a halogen, a precursor or a large ligand, or was on Mo or a compound.", "A random 75 early fragments were searched again, about three times as hard and from another seed. In rev-vdW-DF2 that found a state over 0.1 eV lower (3% of a mean formation energy) in 6 of them, by at most 0.8 eV. The larger ones among them had had about 50 to 65 starts on PET-MAD, where later ones have 112."], "first_starts_that_became_something_else_on_PET-MAD": {"cyclo[C(O)CHCH]*": 3, "CHCHCO*": 3, "CHCCHO*": 1, "CHC(C)O* + H*": 1}, "formation_energy_eV": {"reaction": "3 CH4(g) + H2O(g) → CHC(CH)O* + 6 H2(g)", "rev-vdW-DF2": 2.72, "r²SCAN+rVV10": 2.97, "optB88-vdW": 2.76, "RPBE": 4.3, "range": "1.58 eV, 50% of their mean size (0.25 eV without RPBE)", "signs": "agree"}, "in_rev-vdW-DF2": {"bonded": "C to 2 Ru (×2); C to 1 Ru; O to 1 Ru", "bonds_to_the_slab_Å": {"C1–Ru(s)": [2.05, 2.13], "C3–Ru(s)": [2.54], "C4–Ru(s)": [2.05, 2.13], "O6–Ru(s)": [2.1]}, "own_bonds_Å": {"C1–H2": 1.1, "C1–C3": 1.46, "C3–C4": 1.46, "C4–H5": 1.1, "C3–O6": 1.32}, "bader_charge_e": -1.01, "bader_charges_e": {"C1": -0.34, "H2": 0.05, "C3": 0.63, "C4": -0.34, "H5": 0.05, "O6": -1.05}, "work_function_eV": {"clean": 4.87, "with_it": 4.89}, "d_band_centre_of_the_bonded_atoms_when_clean_eV": -1.45, "largest_move_of_a_slab_atom_Å": 0.08, "wavenumbers_cm-1": "133 288 291 309 399 414 528 626 636 718 748 861 1058 1088 1215 1227 2962 2965", "poses_and_their_eV_above_it_on_the_structures_mesh": [["C to 2 Ru (×2); C to 1 Ru; O to 1 Ru", 0.0], ["C to 2 Ru (×2); C to 3 Ru; O to 1 Ru", 0.04], ["C to 3 Ru (×2); C to 1 Ru; O to 1 Ru", 0.24]], "structure_Å": "C1 0.00 0.00 0.67; H2 -0.29 -0.85 1.31; C3 -0.82 1.19 0.86; C4 -0.27 2.53 0.67; H5 -0.74 3.29 1.31; O6 -2.07 1.06 1.25; Ru(s) -0.42 -0.16 -1.42; Ru(s) 1.88 0.12 -0.15; Ru(s) -2.80 0.98 -0.72; Ru(s) -0.71 2.59 -1.42; Ru(s) 1.59 2.82 -0.15"}, "run_times": ["a search for a fragment's poses with the learned potential PET-MAD (86 atoms): 654 s on 16 vCPUs (AMD EPYC).", "relaxations with a learned potential, and not DFT (86 atoms): 30 s on one shared H100.", "rev-vdW-DF2 relaxation of a slab, 4 runs (80 to 86 atoms): 45 to 179 s each on 16 vCPUs (AMD EPYC).", "rev-vdW-DF2 single point on a slab, with a search for lower electronic states, 4 runs (80 to 86 atoms): 29 to 407 s each on 16 vCPUs (AMD EPYC).", "r²SCAN+rVV10 single point on a slab, with a search for lower electronic states, 2 runs (80 to 86 atoms): 156 to 222 s each on 16 vCPUs (AMD EPYC).", "optB88-vdW single point on a slab, with a search for lower electronic states, 2 runs (80 to 86 atoms): 54 to 56 s each on 16 vCPUs (AMD EPYC).", "RPBE single point on a slab, with a search for lower electronic states, 2 runs (80 to 86 atoms): 37 to 50 s each on 16 vCPUs (AMD EPYC, Intel Xeon).", "rev-vdW-DF2 force constants of an adsorbate by finite differences in the DFT code (86 atoms): 844 s on 16 vCPUs (AMD EPYC)."]}